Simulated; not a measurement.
{"formula": "GdYF6", "space_group": "P-6", "property": "relaxed structure and formation energy", "method": {"name": "r²SCAN", "program": "dft", "known_error": "On oxides and halides in our tests, it missed measured formation enthalpies by 0.07 eV per atom and volumes by 1% on average. Its competing phases and elements may have used any of our builds. Put on one zero, their energies agreed within 0.13 meV per atom in nine of ten, but about one magnetic run in fifty ended in another state."}, "notes": ["A learned potential took the relaxation's first steps, and DFT finished it. No distortion of lower symmetry was looked for, except any that an order of spins or orbitals brings, so the crystal may be unstable against one.", "The hull is built from a list of measured and predicted phases of these elements, in the same method. Most of those were relaxed by a learned potential and then loosely by DFT, which in a few left the potential's cell as it was.", "In our tests the cohesive energies of 22 transition metals missed by 0.4 eV per atom on average, and a compound carries its elements' errors in proportion.", "A label such as F1 counts that element's sites, in the structure's order.", "The formation energy is relative to ferromagnetic hcp Gd, hcp Y (ferromagnetic in r²SCAN, unlike the real metal; the moments lower that metal by about 40 meV per Y atom) and F₂ molecules.", "Our list of phases has no other structure of this formula, so none was compared.", "The gap of a halide in r²SCAN is typically 25 to 35% too narrow, by our tests.", "r²SCAN can choose the wrong magnetic order, or give one to a crystal that really has none."], "caution": "Some of these results are doubtful; see the notes after them.", "values": {"formation_energy_eV_per_atom": -4.428, "energy_above_hull_meV_per_atom": 21, "cohesive_energy_eV_per_atom": 6.11, "band_gap_eV": 6.42, "gap_is_direct": false, "least_direct_gap_eV": 6.71, "density_g_per_cm3": 5.44, "volume_Å3_per_atom": 13.73, "magnetic_order": "ferromagnetic", "kind_of_order_is_decided_in_this_method": false, "net_moment_μB_per_formula_unit": 7.0, "dimensions_of_bonding": 3, "is_polar": false, "nearest_neighbours_Å": {"Y–F": 2.27, "Gd–F": 2.32}, "neighbours": {"Gd": "9 F (3 at 2.32 and 6 at 2.37 Å)", "Y": "9 F (3 at 2.27 and 6 at 2.34 Å)", "F1": "1 Gd at 2.32 Å and 2 Y at 2.34 Å", "F2": "1 Y at 2.27 Å and 2 Gd at 2.37 Å"}, "shortest_distances_of_other_pairs_Å": {"Gd–Gd": 3.62, "Y–Y": 3.62, "Gd–Y": 3.87}, "lowest_mixture_of_other_formulas": [{"formula": "GdF3", "space_group": "Pnma", "share_of_atoms": 0.5, "formation_energy_eV_per_atom": -4.412, "structure_is_by_analogy": true}, {"formula": "YF3", "space_group": "Pnma", "share_of_atoms": 0.5, "formation_energy_eV_per_atom": -4.486, "structure_is_from": "the Materials Project"}], "energy_above_that_mixture_meV_per_atom": 21}, "structure": {"cell": {"a": 5.922, "c": 3.618}, "sites": [["Gd", "1a", 0, 0, 0], ["Y", "1d", "1/3", "2/3", 0.5], ["F", "3j", 0.0738, 0.4232, 0], ["F", "3k", 0.2621, 0.2523, 0.5]], "relaxed_in": "r²SCAN", "before_relaxation": {"source": "a calculated one from the Open Quantum Materials Database", "space_group": "P-6", "cell": {"a": 5.675, "c": 3.564}, "sites": [["Gd", "1a", 0, 0, 0], ["Y", "1d", "1/3", "2/3", 0.5], ["F", "3j", 0.0571, 0.423, 0], ["F", "3k", 0.2775, 0.2474, 0.5]]}}, "notes_on_the_results": {"notes": ["Another state ties with parallel spins, which are shown by convention.", "The lowest orders that were compared lie within 1 meV per magnetic atom of each other, so in this method the crystal would order only below about 10 K, if at all, unless other pairs of spins couple more strongly.", "Through its 9 F, Gd shares faces with 2 Gd, and edges with 6 Y. Through its 9 F, Y shares faces with 2 Y, and edges with 6 Gd.", "The magnetic order is undecided, since the lowest states are too close to rank with confidence.", "The gap depends on the order: in r²SCAN and on the same k-points, another state, with opposed spins and no net moment, has a gap that is 0.18 eV wider.", "The band gap runs from the top of the valence bands at K in the majority spin to the bottom of the conduction bands at A in the other. The least direct gap within one spin lies at M."]}, "run_times": {"relaxation_and_ground_state": ["The learned potential PET-OMat, first guess at the structure, which DFT may not use (8 atoms): 8 s on 4 vCPUs (AMD EPYC).", "r²SCAN single point, 8 runs (spin-polarised): from 7 s (8 atoms, 128 k-points, light settings) to 38 s (8 atoms, 490 k-points) on 4 vCPUs (Intel Xeon), summing to 2.6 min.", "r²SCAN single point, 2 runs (spin-polarised): 12 s (16 atoms, 245 k-points) and 17 s (32 atoms, 32 k-points, light settings) on 16 vCPUs.", "r²SCAN relaxation (8 atoms, 112 k-points, spin-polarised, 5 steps): 27 s on 4 vCPUs (Intel Xeon).", "r²SCAN single point with band energies (8 atoms, 490 k-points, bands at 93 k-points, spin-polarised): 20 s on 16 vCPUs (Intel Xeon).", "r²SCAN single point with band energies, 2 runs (8 atoms, 490 k-points, spin-polarised): 22 s (bands at 14 k-points) and 25 s (bands at 39 k-points) on 4 vCPUs (Intel Xeon).", "Together these used 29 vCPU-minutes."]}}